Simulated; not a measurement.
{"formula": "Ti5Fe6Al", "space_group": "Immm", "property": "electric field gradients and quadrupole couplings", "method": {"name": "r²SCAN", "program": "dft", "known_error": "In our tests on 74 crystals, 83 quadrupole couplings of various elements lay typically 10% from the measured ones, and within 25% four times in five, though small ones can be far off."}, "notes": ["The gradients are for atoms at rest. Vzz is the tensor's principal value of largest size. A coupling is the size of eQVzz/h, for the isotope's tabulated quadrupole moment Q (Stone, IAEA, INDC(NDS)-0833, 2021). A site's number counts its element's sites in the structure's order.", "The remaining notes are on the crystal's structure and ground state.", "r²SCAN puts the magnetic metals Cr, Fe and Co too low in energy beside many of their compounds, so one that has been made can seem unstable, most of all where that element is among its competing phases."], "caution": "Some of these results are doubtful; see the notes after them.", "structure": {"cell": {"a": 4.122, "b": 5.844, "c": 12.384}, "sites": [["Ti", "2a", 0, 0, 0], ["Ti", "4i", 0, 0, 0.3395], ["Ti", "4j", 0.5, 0, 0.1684], ["Fe", "4h", 0, 0.2551, 0.5], ["Fe", "8l", 0, 0.248, 0.168], ["Al", "2d", 0.5, 0, 0.5]], "relaxed_in": "r²SCAN", "starting_structure": "a calculated one from the Alexandria database"}, "values": {"sites": {"Ti1": {"Vzz_1e21_V_per_m2": 1.18, "asymmetry": 0.94, "isotope": "49Ti", "quadrupole_coupling_size_MHz": 7.02, "highest_NQR_line_MHz": 1.36}, "Ti2": {"Vzz_1e21_V_per_m2": 0.47, "asymmetry": 0.69, "isotope": "49Ti", "quadrupole_coupling_size_MHz": 2.83, "highest_NQR_line_MHz": 0.577}, "Ti3": {"Vzz_1e21_V_per_m2": 0.21, "asymmetry": 0.93, "isotope": "49Ti", "quadrupole_coupling_size_MHz": 1.26, "highest_NQR_line_MHz": 0.244}, "Fe1": {"Vzz_1e21_V_per_m2": 1.54, "asymmetry": 0.58}, "Fe2": {"Vzz_1e21_V_per_m2": -1.19, "asymmetry": 0.06}, "Al": {"Vzz_1e21_V_per_m2": -0.18, "asymmetry": 0.18, "Vzz_axis": "along a", "isotope": "27Al", "quadrupole_coupling_size_MHz": 0.645, "highest_NQR_line_MHz": 0.192}}}, "ground_state": {"method": "r²SCAN", "program": "dft", "energy_above_hull_meV_per_atom": 19, "magnetic_order": "none"}, "notes_on_the_results": {"notes": ["By Löwdin's projections, Al's p orbital along the axis of Vzz holds 0.91 electrons, and the two across it 0.91 each on average. These counts move charge from anions to cations, so they compare only between sites with like neighbours, and to about 0.03 electron. In our tests an imbalance of under 0.2 electron followed the gradient poorly.", "At Ti1, Ti2, Ti3, Fe1 and Fe2, a coarser mesh of k-points may change the gradient by up to a quarter, or by 0.04 × 10²¹ V/m² where it is small.", "Where the asymmetry is near 1, Vzz's sign and axis say little."]}, "run_times": {"this_property": ["r²SCAN single point with electric field gradients (12 atoms, 1,280 k-points): 20 s on 16 vCPUs (AMD EPYC).", "r²SCAN single point with electric field gradients (12 atoms, 576 k-points): 31 s on 4 vCPUs (AMD EPYC).", "r²SCAN single point (12 atoms, 576 k-points): 40 s on 4 vCPUs (AMD EPYC).", "Together these used 10 vCPU-minutes."]}}